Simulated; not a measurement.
{"formula": "GeS2", "space_group": "P2_1/c", "property": "point defect", "of": {"defect": "F on S's site", "site": ["S", "4e", 0.2213, 0.0364, 0.3779]}, "method": {"name": "HSE06 supercell at one k-point, with the atoms held where r²SCAN+rVV10 left them after a search in PBEsol, and corrected for its size", "program": "VASP 6.6.1, with our DFT code for the band gap and the permittivities, and pydefect 0.10.1 for the correction", "known_error": "Twenty donors' levels were 0.13 eV from measured ones on average, but the eight deeper than 0.1 eV were 0.3 off and the worst 1.2."}, "notes": ["Charges from +1 to −1 were calculated, in a supercell of 96 atoms whose images lie 13.2 Å apart. There, at one mean-value k-point, away from Γ, VASP relaxed ten defect structures with PBEsol, and then, with r²SCAN+rVV10, the best at each charge that the defect held. A relaxation stops, often at its first step in the second functional, once it is predicted to gain under 4 meV more in the first or 8 meV in the second, and that gain is counted. One that runs out of steps may have up to 50 meV left. The size correction (after Kumagai and Oba) uses a static permittivity of 4.2 to 8.0 by axis. Of three sites it is on the one that is lowest at a charge of +1, by 0.17 and 0.35 eV in PBEsol. Its other charges were started only there, and on another site its levels may differ. Of the eight sites that S has, only three were calculated.", "Only the nearest neighbours are listed, so longer bonds may be left out.", "The remaining notes are on the crystal's structure and ground state.", "A real form can lie above another if it is made at high pressure or temperature. DFT can also misrank two forms, as r²SCAN puts rutile above anatase, and hcp Co above bcc.", "The gap in r²SCAN+rVV10 is typically 20 to 30% too narrow, by our tests."], "caution": "Some of these results are doubtful; see the notes after them.", "values": {"host_band_gap_eV": 3.47, "stable_charges": [1, -1], "further_charges_may_be_stable": true, "transition_levels": [{"charges": "+1/-1", "above_valence_band_eV": 2.06, "below_conduction_band_eV": 1.41}]}, "structure": {"cell": {"a": 6.719, "b": 16.122, "c": 11.445, "beta": 90.79}, "sites": [["Ge", "4e", 0.1576, 0.1527, 0.279], ["Ge", "4e", 0.1734, 0.6925, 0.7761], ["Ge", "4e", 0.329, 0.1516, 0.7208], ["Ge", "4e", 0.3399, 0.5026, 0.7045], ["S", "4e", 0.0731, 0.1691, 0.5998], ["S", "4e", 0.1686, 0.6772, 0.2133], ["S", "4e", 0.1763, 0.6091, 0.622], ["S", "4e", 0.2213, 0.0364, 0.3779], ["S", "4e", 0.2727, 0.1129, 0.1053], ["S", "4e", 0.3293, 0.2442, 0.8633], ["S", "4e", 0.3332, 0.0257, 0.8006], ["S", "4e", 0.4202, 0.6677, 0.9019]], "relaxed_in": "r²SCAN+rVV10", "starting_structure": "a measured one from the Crystallography Open Database"}, "ground_state": {"method": "r²SCAN+rVV10", "program": "our DFT code", "energy_above_hull_meV_per_atom": 8, "magnetic_order": "none"}, "notes_on_the_results": {"notes": ["VASP then ran HSE06 on three of the defect's structures and on the perfect cell, with the atoms held. Those are the states that were stable in r²SCAN or might become so, and the hybrid hasn't tested any other charge. The valence-band top is the perfect cell's highest level, moved by r²SCAN's step from its k-point to the true top, and the gap of 3.5 eV is HSE06's by our DFT code.", "As the Fermi level rises through the gap, the defect's charge goes from +1 to −1. (+1/−1) lies 2.06 eV above the valence-band top and 1.41 eV below the conduction-band bottom. It takes more than one electron at once, but there the charge 0 lies 0.07 eV higher, so near that a negative U isn't shown.", "Counting from the valence-band top, the study from r²SCAN+rVV10's energies, in the same gap, has (+1/−1) at 1.93 eV.", "At a charge of +1, it has 2 Ge at 1.87 to 2.20 Å, where S had 2 Ge at 2.23 Å, and lies 0.8 Å off the site, and one Ge atom has moved 0.7 Å away from the defect's site. At a charge of −1, it has 1 Ge at 1.78 Å, where S had 2 Ge at 2.23 Å, and lies 1.1 Å off the site.", "HSE06 often makes so wide a gap too narrow, by a few tenths of an eV or, in the widest, by over 2 eV, so levels may lie further from one edge or both than is given, and one just inside the true gap may be missed.", "The remaining notes are on the crystal's structure and ground state.", "The crystal lies 8 meV per atom above another structure of this formula, a measured one (COD 1528803) in space group I-42d, whose strongest bonds, judged by their lengths, form a three-dimensional network."]}, "run_times": {"this_property": ["Our DFT code, r²SCAN single point, 2 runs (48 atoms): 10 s (8 k-points) and 20 s (36 k-points) on 16 vCPUs (AMD EPYC).", "Our DFT code, r²SCAN single point with band energies, 3 runs (48 atoms): from 15 s (8 k-points, bands at 15 k-points) to 27 s (8 k-points, bands at 37 k-points) on 16 vCPUs (AMD EPYC), summing to 63 s.", "Our DFT code, HSE06 single point with band energies (48 atoms, 4 k-points, bands at 2 k-points): 3.3 min on 32 vCPUs (AMD EPYC).", "Our DFT code, r²SCAN DFPT Γ-point phonons, permittivity and Born charges with their ground state (48 atoms, 16 k-points, 16-point k-mesh for the density and further k-points of its own for the field's response): 8.4 min on 16 vCPUs (AMD EPYC).", "pydefect, finite-size charge corrections, 11 runs: 2 s each on 4 vCPUs (Intel Xeon), summing to 22 s.", "Its runs, timed or not, include those on the perfect crystal, and the semilocal search for the defect's structures."]}}